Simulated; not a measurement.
{"formula": "Ba2LaBiO6", "space_group": "C2/m", "property": "point defect", "of": {"defect": "F on O's site", "site": ["O", "4i", 0.266, 0, 0.1887]}, "method": {"name": "HSE06 supercell at one k-point, with the atoms held where r²SCAN left them after a search in PBEsol, and corrected for its size", "program": "VASP 6.6.1, with our DFT code for the band gap and the permittivities, and pydefect 0.10.1 for the correction", "known_error": "Twenty donors' levels were 0.13 eV from measured ones on average, but the eight deeper than 0.1 eV were 0.3 off and the worst 1.2."}, "notes": ["Only the nearest neighbours are listed, so longer bonds may be left out.", "In such a compound of Bi, HSE06's gap may be too wide as well as too narrow, and the levels' depths err with it.", "The remaining notes are on the crystal's structure and ground state.", "The gap in r²SCAN is typically 20 to 30% too narrow, by our tests."], "caution": "Some of these results are doubtful; see the notes after them.", "values": {"host_band_gap_eV": 3.5, "stable_charges": null, "transition_levels": [{"charges": "+1/-1", "above_valence_band_eV": null, "below_conduction_band_eV": null}]}, "structure": {"cell": {"a": 10.715, "b": 6.205, "c": 6.27, "beta": 125.11}, "sites": [["Ba", "4i", 0.2475, 0, 0.739], ["La", "2a", 0, 0, 0], ["Bi", "2d", 0, 0.5, 0.5], ["O", "4i", 0.266, 0, 0.1887], ["O", "8j", 0.043, 0.2613, 0.3099]], "relaxed_in": "r²SCAN", "starting_structure": "a calculated one from the Materials Project"}, "ground_state": {"method": "r²SCAN", "program": "our DFT code", "energy_above_hull_meV_per_atom": 0, "magnetic_order": "none"}, "notes_on_the_results": {"notes": ["Charges from +1 to −1 were calculated, in a supercell of 60 atoms whose images lie 10.7 Å apart. There, at one mean-value k-point, away from Γ, VASP relaxed ten defect structures with PBEsol, and then, with r²SCAN, the best at each charge that the defect held. A relaxation stops, often at its first step in the second functional, once it is predicted to gain under 4 meV more in the first or 8 meV in the second, and that gain is counted. One that runs out of steps may have up to 50 meV left. The size correction (after Kumagai and Oba) uses a static permittivity of 19 to 29 by axis. Of two sites it is on the one that is lowest at a charge of +1, by 0.04 eV in PBEsol. Its other charges were started only there, and on another site its levels may differ.", "VASP then ran HSE06 on two of the defect's structures and on the perfect cell, with the atoms held. Those are the states that were stable in r²SCAN or might become so, and the hybrid hasn't tested any other charge. The valence-band top is the perfect cell's highest level, moved by r²SCAN's step from its k-point to the true top, and the gap of 3.5 eV is HSE06's by our DFT code. These values leave out spin–orbit coupling, which narrows the ground state's gap by 0.03 eV.", "The study in r²SCAN has these doubts. At a charge of −1, but for the move of the conduction-band bottom to HSE06's, electrons are bound hardly more deeply than in the perfect crystal, if at all, and may lie on the host. So that charge isn't counted. Whether a charge more negative than +1 is stable isn't known, since that turns on an energy that this method can't give. The hybrid ran only on its structures, so a level beside a charge of −1 isn't settled here either.", "As the Fermi level rises through the gap, the defect's charge seems to go from +1 to −1. (+1/−1) isn't settled: at a charge of 0, the search for a trapped electron found only one that has at most a quarter of its orbital on any one atom, and whose depth this method can't give. Such a carrier can still be a small polaron that one atom shares with its neighbours. By r²SCAN or r²SCAN+rVV10, with the self-interaction taken out, most that we examined had over two thirds of their orbital on seven atoms. Whatever that state's energy, the charges +1 and −1 cross 2.68 eV above the valence-band top and 0.82 eV below the conduction-band bottom, so the donor level is at least that deep. The charge of −1 may not be stable at all, since the state at a charge of 0 may lie lower.", "Counting from the valence-band top, the study from r²SCAN's energies, in the same gap, has (+1/−1) unsettled at 2.77 eV. Not all of that study's levels are settled.", "At a charge of +1, it has 1 Bi at 2.30 Å, 1 La at 2.45 Å and 3 Ba at 2.70 to 3.26 Å, where O had 1 Bi at 2.11 Å, 1 La at 2.38 Å and 3 Ba at 2.71 to 3.15 Å. At a charge of −1, it has 1 La at 2.35 Å, 1 Bi at 2.56 Å and 2 Ba at 2.59 to 2.83 Å, where O had 1 Bi at 2.11 Å, 1 La at 2.38 Å and 1 Ba at 2.71 Å, and lies 0.6 Å off the site."]}, "run_times": {"this_property": ["Our DFT code, r²SCAN single point (10 atoms, 60 k-points): 8 s on 4 vCPUs (AMD EPYC).", "Our DFT code, HSE06 single point with band energies (10 atoms, 60 k-points, bands at 6 k-points): 86 s on 16 vCPUs (AMD EPYC).", "Our DFT code, r²SCAN single point with band energies (10 atoms, 5×5×5 k-mesh, bands at 4 k-points): 12 s on 4 vCPUs (AMD EPYC).", "Our DFT code, r²SCAN DFPT Γ-point phonons, permittivity and Born charges with their ground state (10 atoms, 96 k-points, further k-points of its own for the field's response): 30 s on 16 vCPUs (AMD EPYC).", "pydefect, finite-size charge corrections, 16 runs: 2 to 3 s each on 4 vCPUs, summing to 35 s.", "Its runs, timed or not, include those on the perfect crystal, and the semilocal search for the defect's structures."]}}